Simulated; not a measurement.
{"formula": "LaNiO3", "space_group": "Pnma", "property": "band gap", "method": {"name": "HSE06, without phonons or spin–orbit coupling", "program": "dft", "known_error": "In our tests HSE06 and r²SCAN disagreed on which magnets are half-metals, as on Co₂MnSi and Co₂FeSi, and we have no test of one spin's gap against measurement."}, "notes": ["HSE06 exaggerates a metal's splitting of the spins, and can make a half-metal of one that really has no such gap, or no moments.", "The calculation keeps the crystal's symmetry, so it could miss a gap that needs orbitals or charges to order, or atoms to pair.", "The remaining notes are on the crystal's structure and ground state.", "r²SCAN+U can choose the wrong magnetic order, or give one to a crystal that really has none."], "caution": "The crystal's structure or ground state is in some doubt; see the notes after the results.", "values": {"band_gap_eV": 0.0, "gap_of_one_spin_eV": 3.78, "sizes_of_the_largest_moments_within_atomic_spheres_μB": {"Ni": 1.19}}, "measured": ["Measured on LaNiO3 (phase not stated): band gap 0 eV (metallic, no gap).", "Measured on LaNiO3 (R-3c): band gap 0 eV (a metal, no gap)."], "structure": {"cell": {"a": 5.403, "b": 7.67, "c": 5.496}, "sites": [["La", "4c", 0.0086, 0.25, 0.4968], ["Ni", "4a", 0, 0, 0], ["O", "4c", 0.498, 0.25, 0.5625], ["O", "8d", 0.2401, 0.5338, 0.7404]], "relaxed_in": "r²SCAN+U (U = 2.4 eV on Ni)", "starting_structure": "a calculated one from the Alexandria database"}, "ground_state": {"method": "r²SCAN+U", "program": "dft", "energy_above_hull_meV_per_atom": 0, "band_gap_eV": 0.0, "magnetic_order": "ferromagnetic"}, "notes_on_the_results": {"notes": ["It is a half-metal in HSE06: the minority spin has a gap of 3.78 eV, with the Fermi level about 1.7 eV above the gap's lower edge.", "In r²SCAN+U it is a half-metal too.", "The remaining notes are on the crystal's structure and ground state.", "The crystal comes out as a metal with its U, which suits insulators: a U favours moments, and an order of charges or orbitals that would open a gap can be missed."]}, "run_times": {"this_property": ["HSE06 single point with band energies, 2 runs (20 atoms, 64 k-points, bands at 8 k-points, spin-polarised): 8.7 to 12 min each on 16 vCPUs (AMD EPYC).", "PBEsol+U single point, 6 runs (20 atoms, 18 k-points, spin-polarised): 11 to 19 s each on 4 vCPUs (AMD EPYC), summing to 90 s.", "PBEsol+U search for the lowest filling of the orbitals (20 atoms, 18 k-points, spin-polarised, light settings): 2.2 min on 4 vCPUs (AMD EPYC).", "Together these used 5.6 vCPU-hours."]}}